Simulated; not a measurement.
{"formula": "CuAu2Zn4", "space_group": "R-3m", "property": "optical response and colour of a metal", "method": {"name": "r²SCAN", "program": "dft", "known_error": "In our tests on 21 metals, its reflectance near 633 nm missed the measured one by 4 percentage points in the median, but by 19 to 28 in copper, TiN and AuAl₂, and in an earlier test by 38 in VN."}, "notes": ["The spectrum is that of independent particles, without local fields or spin–orbit coupling. The free electrons' damping isn't calculated, but taken as 0.1 eV. The transitions between bands are smeared by 0.1 eV, and their lifetimes, which would smooth peaks and dips, are left out.", "A reflectance is a flat surface's at normal incidence, and the colour is that of its mirror reflection in daylight. They and ε are means over polarisations. The film is free-standing and has that mean ε, and the sunlight is AM1.5G. The sphere is far smaller than the wavelength, and a value for a range is a mean over photon energy. The dip is the lowest clear local minimum from 390 to 750 nm, and its place is only rough.", "r²SCAN puts the filled d bands of Au too high, so any transitions from them begin too low, in a true metal by some tenths of an eV.", "The lowest plasmon is taken as the first energy at which ε₁ rises through zero with an ε₂ under 2, or under 5 if that zero is sharp. The strongest peak of energy loss can lie far higher. Over 8 eV ε₁ often grazes zero, so the plasmon can be many eV wide, and another zero could have counted. Its energy hasn't been tested against measurement."], "values": {"unscreened_plasma_energy_of_free_electrons_eV": 7.52, "least_unscreened_plasma_energy_over_polarisations_eV": 6.46, "polarisation_of_plasmon_and_onset": "across c", "lowest_plasmon_eV": 10.7, "interband_onset_eV": null, "reflectance_percent": {"450 nm": 53, "550 nm": 86, "633 nm": 88, "650 nm": 88}, "permittivity_at_633_nm": {"ε1": -22, "ε2": 7.7}, "dip_in_reflectance": {"wavelength_nm": 410, "reflectance_percent": 42}, "interband_ε2": {"0.5 eV": 92, "0.75 eV": 72, "1 eV": 42, "1.25 eV": 27, "1.5 eV": 17, "2 eV": 6.4, "3 eV": 7.2, "5 eV": 4.1}, "plasmonic_quality_−ε1/ε2_at_633_nm": 2.9, "colour_CIELAB": {"L*": 94, "a*": -8, "b*": 22, "C*": 23}, "sunlight_absorbed_by_an_opaque_piece_percent": 18, "daylight_through_a_10_nm_film_percent": 40, "width_of_hyperbolic_range_eV": 0.0, "absorption_of_a_small_sphere_in_water_um2_per_um3": {"400 to 700 nm": 26, "700 to 1350 nm": 1.5}, "mean_interband_ε2_from_800_to_2500_nm": 48}, "structure": {"cell": {"a": 4.304, "c": 20.622}, "sites": [["Cu", "3a", 0, 0, 0], ["Au", "6c", 0, 0, 0.2518], ["Zn", "6c", 0, 0, 0.1269], ["Zn", "6c", 0, 0, 0.3802]], "relaxed_in": "r²SCAN", "starting_structure": "a calculated one from the Alexandria database"}, "ground_state": {"method": "r²SCAN", "program": "dft", "energy_above_hull_meV_per_atom": 11, "magnetic_order": "none"}, "notes_on_the_results": {"notes": ["The free electrons' plasma energy is 7.52 eV (8.0 across c and 6.5 along c). The plasmon is given for light polarised across c, where the crystal conducts best. That polarisation's ε₁ first rises through zero at 7.74 eV, but with an ε₂ of 2.1 that is too damped to count as a plasmon. With such a loss a zero counts only if its width is under a fifth of its energy, and this one's width is 2.45 eV. The lowest zero that is sharp, or has little loss, is the plasmon at 10.70 eV.", "Up to 8 eV, the mean ε₂ of the transitions between bands has a local peak of 10 at 3.6 eV. For light polarised across c, the ε₂ of the transitions between bands is already over 1 at 0.3 eV, the lowest energy that is looked at, so no onset is given. A clear window, in which it stays under 1 just above the plasmon, is looked for only where the plasmon lies under 5 eV.", "Between 0.5 and 5 eV, a small sphere of it in water absorbs with its most prominent peak at 2.65 eV, where its cross-section for each volume is 64 μm² per μm³ and ε is −3.9 + 3.3i for the polarisation that absorbs most. By 5 eV that cross-section has risen further, to 125. The sphere's plasmon needs ε₁ near −3.5 and a small ε₂."]}, "run_times": {"this_property": ["r²SCAN single point with independent-particle optics (7 atoms, 500 k-points, 88 bands, k·p interpolation between the k-points): 61 s on 4 vCPUs (AMD EPYC)."]}}